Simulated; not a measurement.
{"fragment": "SiICH3", "formula": "SiCH3I", "face": "HfSi(210)", "about": "Part of a network of reactions for the thermal atomic layer deposition of HfSi on itself. The slab was cut from the crystal at rev-vdW-DF2's lattice (a = 6.878, b = 3.778, c = 5.234 Å), and is 6.0 Å thick, with its lowest 42% of atoms held and Si outermost. In rev-vdW-DF2 it had the lowest surface energy of 39 endings of 9 low-index faces that aren't polar, each in its smallest cell, at chemical potentials midway between those of the film's equilibria with its two neighbouring solids. In rev-vdW-DF2's tests of this slab with Cl, CO and an adatom, a finer k-mesh than the energies' moved an energy of adsorption by up to 0.004 eV (0.2%), a wider cell (where the site was the same) by 0.009 eV (0.5%), and more held layers by 0.07 eV (4.1%), where the percentages are of those energies' mean size.", "method": "Plane-wave PAW DFT. rev-vdW-DF2 made the structures and vibrations, from starts that learned potentials proposed, and r²SCAN+rVV10, optB88-vdW and RPBE are single points on those structures. optB88-vdW is close kin to rev-vdW-DF2, so their agreement shows little, and RPBE has no dispersion, so it binds large fragments too weakly. A star marks what is adsorbed. Each fragment is alone in its cell on a clean face, where a film that grows is crowded and rough. Energies are electronic, with no zero-point energy unless they say so. The slab is Hf24Si24, with its lowest 20 atoms held, in a cell of 1.07 nm² by 22.5 Å, with a dipole correction. Its k-mesh is 2×2 shifted for structures and 3×3 for energies, which are extrapolated from a Gaussian smearing of 0.2 eV. Each energy had a search for lower electronic states. rev-vdW-DF2's also tested for a magnet, and the other methods have spin only where it found one. Free molecules and solids were relaxed in rev-vdW-DF2 too, in cells and meshes of their own, and each method has one cutoff for them and the slab. Atoms count as bonded within 1.22 times the sum of their covalent radii plus 0.1 Å, and hollows of different stacking aren't told apart. Wavenumbers are with the slab held still, so by the reduced mass the stretch of a bond to one of its atoms is too low, by up to about half where that atom is much the lighter.", "search": "The learned potential PET-MAD relaxed 112 starts, which were made by docking it at random sites. It then tried 64 changes to the lowest. Another learned potential relaxed 144 more starts. DFT relaxed 5 of the proposed structures.", "known_errors": ["Against 9 binding energies of H, O and small molecules on Ru, Rh and Ir, derived from measurements, the mean absolute error was 0.33 eV (29% of the mean size) in rev-vdW-DF2, 0.49 (43%) in r²SCAN+rVV10, 0.33 (29%) in optB88-vdW and 0.29 (25%) in RPBE. In rev-vdW-DF2, all of them were too strong. RPBE's error is mostly that of NH₃ and two alkanes, which it binds too weakly or not at all. In rev-vdW-DF2, 7 differences between them of over 0.2 eV (0.61 on average) were 25% off, and 100% had the right sign. So rev-vdW-DF2 missed our pass mark (0.2 eV and 25%, with differences under 50% off and 85% right in sign). Trends between faces are barely tested. No measured case had a halogen, a precursor or a large ligand, or was on Mo or a compound.", "A random 75 early fragments were searched again, about three times as hard and from another seed. In rev-vdW-DF2 that found a state over 0.1 eV lower (3% of a mean formation energy) in 6 of them, by at most 0.8 eV. The larger ones among them had had about 50 to 65 starts on PET-MAD, where later ones have 112."], "first_starts_that_became_something_else_on_PET-MAD": {"SiCH3* + I*": 57}, "formation_energy_eV": {"reaction": "CH4(g) + SiH4(g) + HI(g) → SiICH3* + 3 H2(g)", "rev-vdW-DF2": -1.77, "r²SCAN+rVV10": -1.75, "optB88-vdW": -1.75, "RPBE": -0.8, "range": "0.97 eV, 64% of their mean size (0.02 eV without RPBE)", "signs": "agree"}, "in_rev-vdW-DF2": {"bonded": "Si to 2 Hf and 1 Si; I to 1 Hf", "bonds_to_the_slab_Å": {"Si5–Si(s)": [2.44], "Si5–Hf(s)": [2.6, 3.23], "I6–Hf(s)": [2.92]}, "own_bonds_Å": {"C1–H2": 1.1, "C1–H3": 1.1, "C1–H4": 1.1, "C1–Si5": 1.9, "Si5–I6": 2.76}, "bader_charge_e": -0.44, "bader_charges_e": {"C1": -0.69, "H2": 0.03, "H3": 0.02, "H4": 0.02, "Si5": 0.67, "I6": -0.48}, "work_function_eV": {"clean": 4.4, "with_it": 4.27}, "d_band_centre_of_the_bonded_atoms_when_clean_eV": 1.42, "largest_move_of_a_slab_atom_Å": 0.19, "wavenumbers_cm-1": "32 46 93 100 144 164 184 207 249 658 749 754 1209 1389 1398 2936 3013 3039", "poses_and_their_eV_above_it_on_the_structures_mesh": [["Si to 2 Hf and 1 Si; I to 1 Hf", 0.0], ["Si to 2 Hf and 1 Si; I to 1 Hf", 0.05], ["Si to 2 Hf and 1 Si; I to 1 Hf", 0.32], ["Si to 1 Hf and 1 Si; I to 1 Hf", 0.32], ["Si to 1 Hf and 1 Si; I to 1 Hf", 0.43]], "structure_Å": "C1 0.00 0.00 3.05; H2 0.39 -0.94 3.46; H3 -0.59 0.51 3.83; H4 0.84 0.65 2.75; Si5 -1.08 -0.27 1.51; I6 -2.59 -2.30 2.62; Hf(s) -1.71 0.60 -0.86; Hf(s) -2.34 -2.66 -0.27; Si(s) 0.21 -1.67 -0.01"}, "run_times": ["a search for a fragment's poses with the learned potential PET-MAD (54 atoms): 295 s on 16 vCPUs (AMD EPYC).", "relaxations with a learned potential, and not DFT (54 atoms): 21 s on one shared H100.", "rev-vdW-DF2 relaxation of a slab, 6 runs (48 to 54 atoms): 69 to 265 s each on 16 vCPUs (AMD EPYC, Intel Xeon).", "rev-vdW-DF2 single point on a slab, with a search for lower electronic states, 3 runs (48 to 54 atoms): 25 to 514 s each on 16 vCPUs (Intel Xeon).", "r²SCAN+rVV10 single point on a slab, with a search for lower electronic states, 2 runs (48 to 54 atoms): 90 to 132 s each on 16 vCPUs (AMD EPYC, Intel Xeon).", "optB88-vdW single point on a slab, with a search for lower electronic states, 2 runs (48 to 54 atoms): 50 to 57 s each on 16 vCPUs (AMD EPYC).", "RPBE single point on a slab, with a search for lower electronic states, 2 runs (48 to 54 atoms): 24 to 89 s each on 16 vCPUs (AMD EPYC, Intel Xeon).", "rev-vdW-DF2 force constants of an adsorbate by finite differences in the DFT code (54 atoms): 568 s on 16 vCPUs (AMD EPYC)."]}